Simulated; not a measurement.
{"formula": "CaWO4", "space_group": "P2/c", "property": "Bader charges", "method": {"name": "r²SCAN, with Bader's analysis of the density", "program": "our DFT code", "known_error": "In our tests on over 100 crystals, our DFT code's and VASP's mean charges of an element differed by 0.01 e in the median, and by about 0.3 e at most, in perchlorates, where our DFT code's match a calculation with all the electrons."}, "notes": ["Sites are numbered by element in the order of the structure's list, and are given only where an element's atoms differ by 0.05 e or more.", "A Bader charge is not an oxidation state: in a salt it's usually smaller, and in an alloy it also counts how the atoms share the space.", "Our own script averages the atoms' charges, and gives any maximum of the density on a bond between two like atoms of a non-metal or metalloid to those atoms.", "The values leave out spin–orbit coupling.", "The remaining notes are on the crystal's structure and ground state.", "In a wide-gap oxide of Ti, V, Nb, Ta, Mo or W, the gap in r²SCAN is typically 0 to 15% below the measured edge of absorption, by our tests."], "caution": "The crystal's structure or ground state is in some doubt; see the notes after the results.", "structure": {"cell": {"a": 5.161, "b": 5.713, "c": 5.189, "beta": 94.28}, "sites": [["Ca", "2e", 0, 0.2209, 0.25], ["W", "2f", 0.5, 0.6844, 0.25], ["O", "4g", 0.2647, 0.1157, 0.6121], ["O", "4g", 0.2901, 0.4169, 0.0164]], "relaxed_in": "r²SCAN", "starting_structure": "a guess, made by putting other elements into another crystal's structure, and relaxing or resizing it with learned potentials"}, "values": {"mean_charges_e": {"Ca": 1.65, "W": 3.09, "O": -1.19}, "charges_of_unlike_sites_e": {"O1": -1.12, "O2": -1.25}, "mean_basin_volumes_Å3": {"Ca": 11.6, "W": 9.1, "O": 13.9}}, "ground_state": {"method": "r²SCAN", "program": "our DFT code", "energy_above_hull_meV_per_atom": 33, "magnetic_order": "none"}, "notes_on_the_results": {"notes": ["The remaining notes are on the crystal's structure and ground state.", "The crystal lies 33 meV per atom above another structure of this formula, a measured one (COD 9009627) in space group I4_1/a."]}, "run_times": {"this_property": ["Our DFT code, r²SCAN single point with Bader charges (12 atoms, 240 k-points): 14 s on 4 vCPUs (AMD EPYC)."]}}